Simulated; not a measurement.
{"formula": "Mg3HgS4", "space_group": "Pmn2_1", "property": "point defect", "of": {"defect": "interstitial H"}, "method": {"name": "DD-RSH-CAM supercell at one k-point, with the atoms held where r²SCAN left them after a search in PBEsol, and corrected for its size", "program": "VASP 6.6.1, with our DFT code for the band gap and the permittivities, and pydefect 0.10.1 for the correction", "known_error": "This sort of defect wasn't checked systematically, but donors' levels deeper than 0.1 eV were 0.4 eV from measured ones on average, and anion vacancies' 0.2 eV."}, "notes": ["Charges from +1 to −1 were calculated, in a supercell of 48 atoms whose images lie 9.6 Å apart. There, at one mean-value k-point, away from Γ, VASP relaxed ten defect structures with PBEsol, and then, with r²SCAN, the best at each charge that the defect held. A relaxation stops, often at its first step in the second functional, once it is predicted to gain under 4 meV more in the first or 8 meV in the second, and that gain is counted. One that runs out of steps may have up to 50 meV left. The size correction (after Kumagai and Oba) uses a static permittivity of 8.0 to 8.7 by axis.", "VASP then ran DD-RSH-CAM on four of the defect's structures and on the perfect cell, with the atoms held. Those are the states that were stable in r²SCAN or might become so, and the hybrid hasn't tested any other charge. The valence-band top is the perfect cell's highest level, moved by r²SCAN's step from its k-point to the true top, and the gap of 4.1 eV is DD-RSH-CAM's by our DFT code. These values leave out spin–orbit coupling, which hardly changes the ground state's gap. DD-RSH-CAM's share of exact exchange falls from 100% at short range to 22% at long range, which is the inverse of the crystal's electronic permittivity, and is half way between at 0.4 Å.", "Only its likeliest places were calculated, so a lower one may have been missed. Only the nearest neighbours are listed, so longer bonds may be left out.", "The remaining notes are on the crystal's structure and ground state.", "The gap in r²SCAN is typically 20 to 30% too narrow, by our tests."], "caution": "Some of these results are doubtful; see the notes after them.", "structure": {"cell": {"a": 8.114, "b": 7.025, "c": 6.585}, "sites": [["Mg", "2a", 0, 0.1684, 0], ["Mg", "4b", 0.2501, 0.6662, 0.0005], ["Hg", "2a", 0, 0.8333, 0.4975], ["S", "2a", 0, 0.1791, 0.6277], ["S", "2a", 0, 0.8351, 0.1064], ["S", "4b", 0.2413, 0.3389, 0.1282]], "relaxed_in": "r²SCAN", "starting_structure": "a calculated one from the Alexandria database"}, "values": {"host_band_gap_eV": 4.06, "stable_charges": [1, -1], "transition_levels": [{"charges": "+1/-1", "above_valence_band_eV": 3.18, "below_conduction_band_eV": 0.88}]}, "ground_state": {"method": "r²SCAN", "program": "our DFT code", "energy_above_hull_meV_per_atom": 29, "magnetic_order": "none"}, "notes_on_the_results": {"notes": ["As the Fermi level rises through the gap, the defect's charge goes from +1 to −1. (+1/−1) lies 3.18 eV above the valence-band top and 0.88 eV below the conduction-band bottom. It takes more than one electron at once (negative U), and there the charge 0 lies 0.39 eV higher.", "Counting from the valence-band top, the study from r²SCAN's energies, in HSE06's gap of 3.2 eV, has (+1/0) at 2.48 eV; (0/−1) at 2.67 eV. That puts (+1/0) 0.75 eV and (0/−1) 0.55 eV below HSE06's conduction-band bottom. That study's energy at a charge of 0 isn't plain r²SCAN's, whose self-interaction tends to spread a carrier. The trapped electron's energy is taken from its orbital, as calculated in the same structure without that carrier. Not all of that study's levels are settled.", "At a charge of +1, it has 1 S at 1.36 Å. At a charge of −1, it has 1 Hg at 2.02 Å and 2 Mg at 2.05 Å.", "With self-interaction taken out, the study in r²SCAN traps an electron 0.75 eV from the conduction-band bottom, at a charge of 0. Methods can differ by half an eV or more on such a carrier, even on one structure."]}, "run_times": {"this_property": ["Our DFT code, r²SCAN DFPT permittivity and Born charges with their ground state (16 atoms, 48 k-points, further k-points of its own for the field's response): 29 s on 16 vCPUs (AMD EPYC).", "Our DFT code, RPA@r²SCAN dielectric matrix at one q-point with its ground state (16 atoms, 2 k-points, 1,566 empty bands, 150 eV screening cutoff): 45 s on 16 vCPUs (AMD EPYC).", "Our DFT code, DD-RSH-CAM single point (16 atoms, 36 k-points): 2.4 min on 16 vCPUs (AMD EPYC).", "Our DFT code, r²SCAN single point (16 atoms, 36 k-points): 15 s on 4 vCPUs (AMD EPYC).", "Our DFT code, HSE06 single point (16 atoms, 36 k-points): 96 s on 16 vCPUs (AMD EPYC).", "Our DFT code, r²SCAN single point with band energies (16 atoms, 54 k-points, bands at 4 k-points): 17 s on 4 vCPUs (AMD EPYC).", "Our DFT code, r²SCAN DFPT Γ-point phonons, permittivity and Born charges with their ground state (16 atoms, 48 k-points, further k-points of its own for the field's response): 66 s on 16 vCPUs (AMD EPYC).", "pydefect, finite-size charge corrections, 16 runs: 2 to 3 s each on 4 vCPUs, summing to 34 s.", "Its runs, timed or not, include those on the perfect crystal, and the semilocal search for the defect's structures."]}}